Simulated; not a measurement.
{"molecule": "SnHEt", "what": "The cross section and rate for the ionisation of ethylhydridotin by electrons, with its polarisability, in the gas", "formula": "C2H6Sn", "ligands": {"Et": "ethyl"}, "about": "Each species is calculated as one molecule in vacuum, in its lowest form found. Molecules are chosen to fill series, and some have never been made.", "series": ["The ions of MHEt, in the gas", "The ions of SnEtX, in the gas", "The ions of SnHX, in the gas", "The ions of SnHₙEt, in the gas", "The ions of SnH₂₋ₙEtₙ, in the gas", "The ions of SnHEtₙ, in the gas"], "method": {"structure": "The lowest form found of the neutral, a singlet, from starts that the learned potential OrbMol-v2 proposed. It was relaxed in ωB97X-D3(BJ), in PySCF.", "cross_section": "The binary-encounter-Bethe (BEB) model of Kim and Rudd (Phys. Rev. A 50, 3954), a formula with no fitted constant, on the binding and kinetic energies of Hartree–Fock orbitals from PySCF 2.15.1. Those are in def2-TZVP. The level with the largest share (94%) of the orbital that ωB97X-D3(BJ)'s ion lacks is moved to ωB97M-V's vertical ionisation energy, as is any that lies above that, and the others keep Hartree–Fock's energies, which are often too deep. The rates depend strongly on those levels, so they're rougher than the peak. It's the total over all the ions that a collision gives, but leaves out excitation followed by autoionisation. Orbitals of like energies are listed together. Atoms beyond Ne have that basis uncontracted, and SBKJC core potentials, after Huo and Kim (Chem. Phys. Lett. 319, 576). Ionisation from those cores is left out.", "on_G₀W₀'s_levels": "The same sum, on ωB97X-D3(BJ)'s orbitals in that basis, with their binding energies from PySCF's G₀W₀ (density-fitted, by analytic continuation), and with no level moved. Each estimates a band of the photoelectron spectrum, without spin–orbit coupling, though beyond about 20 eV a real band often breaks up into satellites. Levels that DFT puts deeper than 40 eV only keep DFT's energies, and are marked so. A level's make-up is Löwdin's, in the free atoms' orbitals.", "dipole_and_polarisability": "ωB97M-V without its VV10 term, in PySCF, with all electrons in x2c-TZVPPall and diffuse functions. The polarisability is the electronic part alone, from the dipole in small static fields."}, "checks_against_measurements": ["On 13 measured peak cross sections of main-group molecules (etchants, CO2 and halides of Si, Ga, Ge and Sn), BEB on Hartree–Fock's levels is off by a mean of 1.54 Å² (20.6%), and it misses the limits that were set beforehand (20% in values, 50% in their differences, and 85% of those with the right sign). Its mean signed error is -9.8%, and its largest is 3.71 Å². Its differences between related molecules are 38% off, and 10 of the 11 that are clearly not zero have the right sign. On those 13, BEB on G₀W₀'s levels is off by 22.7%, and misses the limits too. On 7 more (alcohols, oxides of nitrogen and C2H2), which are too few to judge, the two are off by 12.5% and 20.6%, or 16.1% and 19.5% with a rough value for SiMe4.", "The rates, and the cross sections away from the peak, aren't checked.", "On 240 measured photoelectron bands up to 20 eV, of 50 small closed-shell molecules with no metal (matched in order), G₀W₀ is off by a mean of 0.24 eV (1.6%) and at most 1.0 eV, which passes the limit of 3% that was set beforehand. On 58 measured first bands of closed shells, many with heavy atoms, G₀W₀ is off by a mean of 0.15 eV (1.3%) and at most 0.5 eV, which passes the limit of 3% that was set beforehand. Radicals' aren't checked.", "On 16 measured polarisabilities (of hydrides, halides, three metallocenes and OsO4), ωB97M-V is off by a mean of 0.31 Å³ (3.6%), which passes the limit of 6% that was set beforehand, as do its trends. It had no case like this one, so this counts as unchecked."], "vertical_ionisation_energy_eV": {"ωB97M-V": 8.19, "PBE0-D3(BJ)": 8.1, "r²SCAN-D4": 8.06, "B2GP-PLYP-D3(BJ)": 8.2, "CCSD(T)": 8.29}, "Hartree–Fock_orbitals_[binding_eV,kinetic_eV,electrons]": [[8.1, 13.9, 2, "moved to the ionisation energy"], [10.3, 19.9, 2], [13.3, 27.5, 2], [13.7, 29.8, 2], [15.0, 21.9, 2], [16.2, 23.8, 2], [16.4, 15.7, 2], [22.6, 32.2, 2], [27.5, 34.0, 2], [305.1, 435.9, 4]], "BEB_cross_section_Å²": {"10 eV": 0.614, "12 eV": 1.5, "15 eV": 2.86, "20 eV": 5.41, "30 eV": 8.59, "50 eV": 10.6, "70 eV": 10.7, "100 eV": 9.95, "200 eV": 7.43, "500 eV": 4.16, "1000 eV": 2.48}, "its_peak": {"eV": 60, "Å²": 10.8}, "BEB_rate_coefficient_for_Maxwellian_electrons_m³_per_s": {"kT = 2 eV": {"value": 7.5e-16, "with_the_methods'_highest_and_lowest_ionisation_energies": [7e-16, 8e-16]}, "kT = 3 eV": {"value": 4.4e-15, "with_the_methods'_highest_and_lowest_ionisation_energies": [4.2e-15, 4.6e-15]}, "kT = 5 eV": {"value": 2.2e-14, "with_the_methods'_highest_and_lowest_ionisation_energies": [2.1e-14, 2.3e-14]}, "kT = 10 eV": {"value": 9.2e-14, "with_the_methods'_highest_and_lowest_ionisation_energies": [9.1e-14, 9.4e-14]}}, "on_G₀W₀'s_levels": {"G₀W₀_levels_[binding_eV,kinetic_eV,electrons,make-up]": [[8.3, 15.5, 2, "47% Sn 5p, 20% Sn 5s"], [10.0, 19.9, 2, "37% H 1s, 31% C 2p"], [12.6, 28.1, 2, "52% C 2p, 46% H 1s"], [12.9, 30.7, 2, "69% C 2p, 24% H 1s"], [14.2, 23.9, 2, "52% C 2p, 31% H 1s"], [15.2, 24.2, 2, "64% C 2p, 31% H 1s"], [15.3, 13.9, 2, "43% Sn 5s, 34% C 2p"], [20.1, 32.7, 2, "38% C 2s, 36% H 1s"], [23.9, 34.7, 2, "60% C 2s, 29% H 1s"], [279.2, 435.5, 4, "99% C 1s", "DFT's"]], "BEB_cross_section_Å²": {"10 eV": 0.54, "12 eV": 1.47, "15 eV": 3.03, "20 eV": 5.87, "30 eV": 9.33, "50 eV": 11.4, "70 eV": 11.5, "100 eV": 10.6, "200 eV": 7.92, "500 eV": 4.42, "1000 eV": 2.63}, "its_peak": {"eV": 60, "Å²": 11.6}, "BEB_rate_coefficient_for_Maxwellian_electrons_m³_per_s": {"kT = 2 eV": 7.4e-16, "kT = 3 eV": 4.5e-15, "kT = 5 eV": 2.3e-14, "kT = 10 eV": 1e-13}, "agreement": "Its first level, at 8.29 eV, is 1% above ωB97M-V's vertical ionisation energy. Its peak is 7% above that on Hartree–Fock's levels, and its rate at kT = 3 eV is 3% above theirs."}, "in_ωB97M-V": {"dipole_moment_D": 0.59, "mean_polarisability_Å³": 11.1}, "atoms_in_ωB97X-D3(BJ)_Å": "Sn 0.000 0.000 0.000; H 1.448 -0.750 0.689; C -0.033 3.086 -0.509; C 0.885 1.989 0.029; H 0.439 4.074 -0.481; H -0.321 2.893 -1.547; H -0.959 3.152 0.070; H 1.820 1.935 -0.541; H 1.188 2.193 1.062", "run_times": ["ωB97X-D3(BJ) relaxations of a neutral species, with its vibrations, and its single points in four functionals and with spin–orbit coupling, and its ions at that structure, its Hartree–Fock orbitals and its dipole in small fields, in PySCF (9 atoms): 377 s on 4 vCPUs (AMD EPYC).", "ωB97X-D3(BJ) single points of a neutral and its cation, with the neutral's Hartree–Fock orbitals and G0W0 levels, in PySCF (9 atoms): 33 s on 4 vCPUs (Intel Xeon)."]}